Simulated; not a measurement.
{"formula": "AlSiO3", "space_group": "P-31m", "property": "electronic permittivity and Born charges", "method": {"name": "HSE06 perturbation theory, with the ions held, on the structure from r²SCAN", "program": "dft", "known_error": "In our tests of HSE06 on 19 crystals without moments, the electronic permittivity was typically 2% from the measured one, and at worst 35% too low."}, "notes": ["The indices and the reflectance, at normal incidence, hold well below the gap and above the vibrations, and the polarisability is by Clausius and Mossotti's relation. A single permittivity is a mean over directions, and the single index and the reflectance follow from the mean electronic permittivity. The principal indices are listed lowest first, and the birefringence is their spread.", "Tensors have x along a and y in the plane of a and b, and a Born tensor is that of the atom at its site's listed position, with a row for each direction of the field.", "The structure's stability wasn't tested in HSE06.", "The remaining notes are on the crystal's structure and ground state.", "The gap in r²SCAN is typically 20 to 30% too narrow, by our tests."], "values": {"electronic_permittivity": 2.9, "refractive_index": 1.7, "principal_refractive_indices": [1.7, 1.7, 1.711], "birefringence": 0.012, "reflectance_below_the_gap": 0.068, "electronic_polarisability_Å3_per_formula_unit": 4.98, "electronic_permittivity_tensor": [[2.89, 0, 0], [0, 2.89, 0], [0, 0, 2.93]], "born_charges_e": [{"site": "Al", "mean": 3.04, "tensor": [[3.27, 0, 0], [0, 3.27, 0], [0, 0, 2.57]]}, {"site": "Si", "mean": 2.73, "tensor": [[2.69, 0, 0], [0, 2.69, 0], [0, 0, 2.8]]}, {"site": "O", "mean": -1.92, "tensor": [[-2.37, 0, 0.72], [0, -1.61, 0], [0.66, 0, -1.79]]}]}, "structure": {"cell": {"a": 4.712, "c": 5.587}, "sites": [["Al", "2c", "1/3", "2/3", 0], ["Si", "2e", 0, 0, 0.292], ["O", "6k", 0.33, 0, 0.1871]], "relaxed_in": "r²SCAN", "starting_structure": "a calculated one from the Alexandria database"}, "ground_state": {"method": "r²SCAN", "program": "dft", "energy_above_hull_meV_per_atom": 82, "magnetic_order": "none"}, "run_times": {"this_property": ["HSE06 single point (10 atoms, 3×3×3 k-mesh): 8 s on 16 vCPUs (AMD EPYC).", "HSE06 DFPT permittivity and Born charges with their ground state (10 atoms, 3×3×3 k-mesh, 4×4×4 k-mesh for the field's response in a reduced basis, 384-point k-mesh for the sum of the electric susceptibility, 3×3×3 k-mesh for the exact exchange in that response): 3.9 min on 16 vCPUs (AMD EPYC).", "Together these used 64 vCPU-minutes."]}}